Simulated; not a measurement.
{"formula": "La16Al13", "space_group": "P-62m", "property": "plasma frequency and Fermi velocity", "method": {"name": "r²SCAN", "program": "The DFT code and BoltzTraP2 26.3.1", "known_error": "In our tests on 28 metals, its plasma frequencies missed the measured ones by 13% in the median and were mostly too high, most of all in the magnets Fe and FeSn, at 1.7 and 2.6 times the measured."}, "notes": ["BoltzTraP2 interpolated the bands from 1105 irreducible k-points. The sums over the Fermi surface are at 300 K, without spin–orbit coupling. The plasma frequency is Drude's, unscreened. All electrons are taken to have one mean free path λ, which isn't calculated. Correlations that make electrons heavier are left out.", "These are the figures of the magnetic order that is given, and can change much with that order."], "caution": "The crystal's structure or ground state is in some doubt; see the notes after the results.", "values": {"plasma_frequency_eV": 1.2, "rms_fermi_velocity_1e5_m_per_s": 1.5, "resistivity_times_mean_free_path_1e-16_ohm_m2": 55.8, "lowest_plasma_frequency_eV": 1.14, "highest_plasma_frequency_eV": 1.32, "resistivity_times_mean_free_path_along_best_axis_1e-16_ohm_m2": 47.1, "resistivity_times_mean_free_path_along_worst_axis_1e-16_ohm_m2": 61.5, "spin_polarisation_of_current_percent": 1}, "structure": {"cell": {"a": 9.184, "c": 11.231}, "sites": [["La", "3f", 0.263, 0, 0], ["La", "3g", 0.7712, 0, 0.5], ["La", "4h", "1/3", "2/3", 0.3364], ["La", "6i", 0.6116, 0, 0.1643], ["Al", "2c", "1/3", "2/3", 0], ["Al", "2e", 0, 0, 0.2371], ["Al", "3g", 0.4206, 0, 0.5], ["Al", "6i", 0.2849, 0, 0.2907]], "relaxed_in": "r²SCAN", "starting_structure": "a measured one from the Crystallography Open Database"}, "ground_state": {"method": "r²SCAN", "program": "dft", "energy_above_hull_meV_per_atom": 5, "magnetic_order": "ferrimagnetic", "kind_of_order_is_decided_in_this_method": false}, "notes_on_the_results": {"notes": ["The plasma frequency is 1.14 eV in the ab plane and 1.32 along c, with a root mean square of 1.20.", "The resistivity times λ is 61.5 × 10⁻¹⁶ Ω m² in the ab plane and 47.1 along c, with a harmonic mean of 55.8.", "The mean plasma frequency is 0.85 eV for the majority spin and 0.85 eV for the minority spin, which add in squares. In these sums the two spins have 0.38 and 0.32 states per eV and atom, with root-mean-square velocities of 1.45 and 1.57 × 10⁵ m/s. With one relaxation time, the current's spin polarisation is 1%, in favour of the majority spin.", "The remaining notes are on the crystal's structure and ground state.", "The magnetic order is undecided, since the lowest states are too close to rank with confidence. DFT often gives a metal weak moments that the real one lacks, so this one's may not be real."]}, "run_times": {"this_property": ["r²SCAN single point with band energies, 13 runs (29 atoms, 180 k-points, spin-polarised): from 2.8 min (bands at 15 k-points) to 9.8 min (bands at 320 k-points) on 16 vCPUs (AMD EPYC), summing to 97 min.", "BoltzTraP2, band interpolation and Boltzmann transport, 6 runs (29 atoms): from 3 s (27 bands, 15 irreducible k-points) to 30 s (32 bands, 1,105 irreducible k-points) on 4 vCPUs (AMD EPYC), summing to 54 s.", "Together these used 26 vCPU-hours."]}}